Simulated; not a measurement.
{"material": "Al0.75Sc0.25N with Zr on 12.5% of the cation sites and compensating vacancies on 4.17% of the cation sites, stress-free", "series": ["Wurtzites with 6 Zr on cation sites and 2 cation vacancies, in a cell of 48 formula units, stress-free: the host changes", "Al0.75Sc0.25N with 6 X on cation sites and 2 cation vacancies, in a cell of 48 formula units, stress-free: the element X changes", "Al0.75Sc0.25N with 3n Zr on cation sites and n cation vacancies, in a cell of 48 formula units, stress-free: the number n changes"], "method": "Plane-wave PAW DFT in our DFT code, with static nuclei, in a neutral periodic cell of 48 formula units, Al28Sc12Zr6N48. Structures were searched with the learned potential PET-MAD, which also proposed the steps, and relaxed on r²SCAN+rVV10's forces at the k-point (¼, ¼, ¼). Values in r²SCAN, PBEsol and LDA are each relaxed again in that functional, on its own lattice, and HSE06's are single points on the r²SCAN+rVV10 structures. Energies, gaps and charges are taken on four k-points that include Γ, after a search for lower electronic states, which also tries spin in the main method, and in the others if the gap is narrow. A gap is between the last filled and the first empty level there, a defect's included. The smooth cutoff is centred at 570 eV, or 510 eV in HSE06. The cell's size and c/a are free, and it keeps its hexagonal shape. The cations are in one fixed quasi-random arrangement. Coordinations are Hoppe's effective ones, with their weighted bond lengths. The dopants' and vacancies' sites aren't searched again in the reversed state, so it can differ in energy. Uniform reversal is a climbing elastic band on which the columns of atoms along c are held in step. The atoms are otherwise free. A barrier is its top over the starting state. That top wasn't tested for a second unstable direction, so a lower way may lie beside it. The polarisation is half the charge that a reversal moves along c, by Berry phases. Those phases, and the images' and the reversed state's energies, are at (¼, ¼, ¼). The steepest slope is the field along c at which the band's own path would run downhill throughout. Nothing is relaxed in a field, so it only estimates the intrinsic coercive field. Real films switch by nuclei and moving walls, at lower fields. The free path holds no atoms, and its barrier depends on the cell's size. It was searched with PET-MAD, on which its way between the saddles rests. The other methods have only the saddle that is highest in the main one.", "known_errors": ["The checks against measurements give mean differences, for r²SCAN+rVV10 unless another method is named. Our marks were set beforehand. A value's is in brackets, and changes between compositions or stresses have to be within 50% of their size, with 80% going the right way.", "The polarisation, against the remanent one of AlScN, AlBN, AlYN, AlGdN, GaScN and ZnMgO films: 7% off on 15 values (mark 10%); the changes are 37% off; 6 of 6 go the right way. This met our marks.", "The steepest slope of a uniform reversal's energy against its polarisation, in stress-free cells, against alloy films' coercive fields: 4.0 times as large on 9 values (mark 50%). This missed our marks. In clamped AlScN it's 6 times. Films switch by nuclei and moving walls.", "That slope's relative changes, against those of coercive fields: the changes are 39% off; 12 of 14 go the right way. This met our marks.", "Barriers have no measured values. Other dopants weren't checked, nor the effects of vacancies.", "VASP's r²SCAN+rVV10 differs by 1% on 6 barriers (of 228 meV per formula unit on average).", "In undoped crystals, on 24 barriers (of 409 meV per formula unit on average), the differences from the RPA are 3% for r²SCAN+rVV10, 4% for r²SCAN, 8% for PBEsol, 4% for LDA and 2% for HSE06.", "The free path is searched twice, the second time harder, and the lower sound one is kept. ", "Our DFT code warns that the Berry phases' mesh is coarse, but 2×2×4 k-points changed 7 polarisations by 0.2% at most.", "Another quasi-random arrangement of the dopants changed 12 uniform barriers by 4% on average, and 19 meV per formula unit at most."], "doubts": ["Some of these results are doubtful; see the notes after them."], "starting_state": {"r²SCAN+rVV10": {"a_A": 3.333, "c_A": 4.855, "c_over_a": 1.457, "mean_u": 0.4172, "least_and_most_buckling_of_a_column_A": [0.07, 0.55], "volume_per_cation_site_A3": 23.36, "by_element": {"Al": {"coordination": 4.0, "bond_A": 1.906, "bader_charge_e": 2.49}, "Zr": {"coordination": 4.4, "bond_A": 2.104, "bader_charge_e": 2.32}, "Sc": {"coordination": 4.1, "bond_A": 2.096, "bader_charge_e": 1.89}, "N": {"coordination": 3.6, "bond_A": 1.958, "bader_charge_e": -2.22}}}, "gap_eV": {"r²SCAN+rVV10": 2.81, "HSE06": 3.59}}, "uniform_reversal": {"by the layered hexagonal structure": {"motion": "Each buckled layer flattens, and buckles the other way.", "barrier_meV_per_formula_unit": {"r²SCAN+rVV10": 77.8, "r²SCAN": 84.4, "PBEsol": 50.7, "LDA": 47.9, "HSE06": 74.2}, "polarisation_uC_per_cm2": {"r²SCAN+rVV10": 90.4, "r²SCAN": 91.9, "PBEsol": 86.1, "LDA": 84.8}, "steepest_slope_as_a_field_there_and_back_MV_per_cm": {"r²SCAN+rVV10": [10.2, 8.8], "r²SCAN": [10.9, 10.1], "PBEsol": [6.5, 4.9], "LDA": [6.2, 3.5]}, "reversed_state's_energy_meV_per_formula_unit": {"r²SCAN+rVV10": 30.4, "r²SCAN": 27.5, "PBEsol": 29.8, "LDA": 33.7}, "r²SCAN+rVV10": {"anions'_mean_travel_against_the_cations_A": 0.868, "effective_charge_of_an_anion_over_that_travel_e": -3.04, "images": {"charge_switched_uC_per_cm2": [0.0, 6.8, 15.8, 28.6, 47.4, 75.7, 115.0, 131.2, 146.9, 158.9, 168.1, 175.3, 180.8], "energy_meV_per_formula_unit": [0.0, 4.4, 16.6, 35.1, 55.4, 69.8, 77.6, 74.9, 65.6, 53.6, 42.0, 33.4, 30.4], "largest_force_left_eV_per_A": 0.04}}, "top": {"r²SCAN+rVV10": {"a_A": 3.44, "c_A": 4.43, "c_over_a": 1.288, "mean_u": 0.527, "least_and_most_buckling_of_a_column_A": [-0.17, 0.05], "volume_per_cation_site_A3": 22.7, "by_element": {"Al": {"coordination": 4.2, "bond_A": 1.951, "bader_charge_e": 2.51}, "Zr": {"coordination": 4.6, "bond_A": 2.096, "bader_charge_e": 2.31}, "Sc": {"coordination": 4.5, "bond_A": 2.105, "bader_charge_e": 1.88}, "N": {"coordination": 4.0, "bond_A": 2.0, "bader_charge_e": -2.22}}}, "gap_eV": {"r²SCAN+rVV10": 2.15, "HSE06": 2.9}}}}, "lowest_free_path_found": {"search": "PET-MAD relaxed 10 paths, towards 1 reversed state. The one that was kept, by its r²SCAN+rVV10 top, began as the route by the layered hexagonal structure, taken by single columns. It has 15 high summits in PET-MAD, of which r²SCAN+rVV10 refined 1.", "barrier_meV_per_formula_unit": {"r²SCAN+rVV10": 39.7, "r²SCAN": 41.5, "PBEsol": 28.9, "HSE06": 37.3}, "r²SCAN+rVV10": {"barrier_eV_per_cell": 1.91, "barrier_over_the_lowest_uniform_one": 0.51, "columns_at_the_top": {"under a fifth of the way": 10, "on their way": 8, "over four fifths of the way": 6}}, "top": {"r²SCAN+rVV10": {"a_A": 3.38, "c_A": 4.684, "c_over_a": 1.386, "mean_u": 0.4903, "least_and_most_buckling_of_a_column_A": [-0.44, 0.46], "volume_per_cation_site_A3": 23.17, "by_element": {"Al": {"coordination": 3.9, "bond_A": 1.91, "bader_charge_e": 2.5}, "Zr": {"coordination": 4.6, "bond_A": 2.113, "bader_charge_e": 2.33}, "Sc": {"coordination": 4.4, "bond_A": 2.116, "bader_charge_e": 1.89}, "N": {"coordination": 3.7, "bond_A": 1.967, "bader_charge_e": -2.22}}}, "gap_eV": {"r²SCAN+rVV10": 2.34, "HSE06": 3.12}}}, "changes": {"from": "AlN with Sc on 25% of the cation sites, stress-free", "the barrier to uniform reversal by the layered hexagonal structure, in meV per formula unit": {"r²SCAN+rVV10": -39.6, "r²SCAN": -42.4, "PBEsol": -34.7, "LDA": -31.9, "HSE06": -41.1, "methods_agree_on_the_sign": "yes"}, "the barrier on the lowest free path found, in meV per formula unit": {"r²SCAN+rVV10": -35.5, "r²SCAN": -31.7, "PBEsol": -42.5, "HSE06": -35.0, "methods_agree_on_the_sign": "yes among these, but there is no value in LDA"}, "the polarisation that reverses by the layered hexagonal structure, in μC/cm²": {"r²SCAN+rVV10": -26.5, "r²SCAN": -25.4, "PBEsol": -29.5, "LDA": -31.8, "methods_agree_on_the_sign": "yes"}}, "r²SCAN+rVV10_structure_at_the_top_by_the_layered_hexagonal_structure": {"cell_A": [[10.32, 0.0, 0.0], [0.0, 11.917, 0.0], [0.0, 0.0, 8.86]], "fractional_positions": {"Al": "0.9971 0.9995 0.9684; 0.1610 0.2519 0.9870; 0.9944 0.1530 0.2065; 0.9933 0.0003 0.4721; 0.9967 0.1594 0.7324; 0.0059 0.4891 0.0044; 0.1575 0.9234 0.2247; 0.0118 0.4935 0.4410; 0.1645 0.7545 0.4731; 0.9981 0.6678 0.7227; 0.1559 0.9173 0.7150; 0.3323 0.1608 0.2091; 0.5038 0.4124 0.2332; 0.5023 0.2419 0.4587; 0.3336 0.4991 0.9937; 0.5068 0.7548 0.9691; 0.5027 0.9218 0.2204; 0.4993 0.7646 0.4749; 0.5057 0.9188 0.7209; 0.8374 0.2432 0.9703; 0.6701 0.1611 0.2257; 0.6674 0.0034 0.4687; 0.8388 0.2328 0.4707; 0.6691 0.1620 0.7136; 0.8293 0.7525 0.9626; 0.8319 0.9221 0.2123; 0.6648 0.6718 0.7115; 0.8333 0.9249 0.7322", "Zr": "0.1594 0.2524 0.4476; 0.1672 0.4216 0.7351; 0.9949 0.6716 0.2209; 0.8389 0.4157 0.7059; 0.6686 0.5029 0.9833; 0.8328 0.7614 0.4890", "Sc": "0.1608 0.7543 0.9660; 0.3271 0.9944 0.9727; 0.5047 0.2516 0.9788; 0.3308 0.9945 0.4712; 0.3320 0.1662 0.7277; 0.5115 0.4173 0.6898; 0.3388 0.6793 0.2177; 0.3336 0.5028 0.4443; 0.3390 0.6741 0.7223; 0.6689 0.0009 0.9750; 0.8311 0.4011 0.2402; 0.6580 0.6627 0.2498", "N": "0.9923 0.9966 0.2339; 0.1601 0.2197 0.2219; 0.9957 0.1543 0.4930; 0.1625 0.4223 0.4950; 0.9977 0.9984 0.7383; 0.1510 0.2455 0.7468; 0.9958 0.1612 0.9786; 0.1685 0.4157 0.9832; 0.9930 0.5028 0.2285; 0.1613 0.7656 0.2405; 0.0080 0.6580 0.4881; 0.1461 0.9138 0.4823; 0.9981 0.5139 0.7508; 0.1502 0.7576 0.7294; 0.9840 0.6625 0.9835; 0.1501 0.9227 0.9904; 0.3324 0.9977 0.2322; 0.5010 0.2381 0.2334; 0.3366 0.1688 0.4814; 0.4876 0.3968 0.4665; 0.3286 0.9848 0.7309; 0.5140 0.2426 0.7317; 0.3236 0.1698 0.9839; 0.4949 0.4211 0.9957; 0.3581 0.5099 0.2218; 0.5038 0.7687 0.2408; 0.3334 0.6891 0.4853; 0.5121 0.9218 0.4885; 0.3420 0.5029 0.7496; 0.5151 0.7606 0.7364; 0.3431 0.6735 0.9806; 0.5009 0.9108 0.9863; 0.6682 0.9989 0.2377; 0.8362 0.2250 0.2409; 0.6673 0.1635 0.4795; 0.8763 0.3904 0.4814; 0.6677 0.0015 0.7326; 0.8320 0.2345 0.7321; 0.6806 0.1706 0.9923; 0.8466 0.4022 0.9865; 0.6647 0.4901 0.2195; 0.8286 0.7660 0.2414; 0.6583 0.6883 0.4910; 0.8303 0.9336 0.4957; 0.6783 0.5150 0.7357; 0.8347 0.7551 0.7363; 0.6683 0.6801 0.9866; 0.8431 0.9114 0.9802"}}, "notes_on_the_results": {"doubts": ["The structure found as the free path's top lies no higher than an end of its path in LDA (27.4 meV per formula unit), so it's no top there, and isn't given as a barrier."]}, "run_times": ["one route's r²SCAN+rVV10 relaxations and elastic bands in our DFT code, with starts and steps from PET-MAD (94 atoms): 683 s on 8 vCPUs (AMD EPYC).", "a search for paths with PET-MAD, and its r²SCAN+rVV10 saddles in our DFT code, 2 runs (94 atoms): 2,984 to 5,365 s each on 16 vCPUs (AMD EPYC, Intel Xeon).", "r²SCAN+rVV10 single points in our DFT code, with a search for lower electronic states and Bader charges (94 atoms): 464 s on 16 vCPUs (AMD EPYC).", "the phases, bands and saddle relaxed again in r²SCAN, in our DFT code, with steps from PET-MAD (94 atoms): 1,157 s on 8 vCPUs (AMD EPYC).", "r²SCAN single points in our DFT code, with a search for lower electronic states (94 atoms): 365 s on 16 vCPUs (Intel Xeon).", "the phases, bands and saddle relaxed again in PBEsol, in our DFT code, with steps from PET-MAD (94 atoms): 660 s on 8 vCPUs (AMD EPYC).", "PBEsol single points in our DFT code, with a search for lower electronic states (94 atoms): 125 s on 16 vCPUs (AMD EPYC).", "the phases, bands and saddle relaxed again in LDA, in our DFT code, with steps from PET-MAD (94 atoms): 537 s on 8 vCPUs (AMD EPYC).", "LDA single points in our DFT code, with a search for lower electronic states (94 atoms): 129 s on 16 vCPUs (AMD EPYC).", "HSE06 single points in our DFT code, with a search for lower electronic states (94 atoms): 67 s on one H200.", "r²SCAN+rVV10 single points in our DFT code, with a search for lower electronic states and Berry phases (94 atoms): 284 s on 16 vCPUs (AMD EPYC).", "r²SCAN single points in our DFT code, with a search for lower electronic states and Berry phases (94 atoms): 292 s on 16 vCPUs (AMD EPYC).", "PBEsol single points in our DFT code, with a search for lower electronic states and Berry phases (94 atoms): 101 s on 16 vCPUs (AMD EPYC).", "LDA single points in our DFT code, with a search for lower electronic states and Berry phases (94 atoms): 83 s on 16 vCPUs (AMD EPYC)."]}